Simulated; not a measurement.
{"subject": "anatase TiO₂ with W on 1.56% of the Ti sites (4.6×10²⁰ cm⁻³)", "series": ["Dopants on 1.56% of the Ti sites of anatase TiO₂ (4.6×10²⁰ cm⁻³)", "W on Ti in anatase TiO₂"], "host": {"name": "anatase TiO₂", "space_group": "I4_1/amd", "conventional_vectors_ang": {"a": [3.778, 0.0, 0.0], "b": [0.0, 3.778, 0.0], "c": [0.0, 0.0, 9.58]}, "about": "Its lattice was relaxed beforehand in our DFT code, with r²SCAN.", "conduction_edge_at": "Γ", "valence_edge_at": "0.86 of the way from Γ to X"}, "cell": {"about": "One neutral dopant in a periodic cell with the undoped lattice, so the dopants form an ordered array, all of them substitutional, with no pairs, clusters or compensating defects. It doesn't show whether so much can be dissolved, or how much of it would be active in a real sample. In particular, one neutral dopant can't form a negative DX centre by taking another's electron.", "formula": "Ti63O128W", "nearest_dopants_apart_ang": 14.3, "vectors_ang": [[-7.555, -7.555, 9.58], [-7.555, 7.555, -9.58], [7.555, -7.555, -9.58]]}, "structure": {"method": "r²SCAN in VASP 6.6.1 (our patched build), on a k-mesh of 3×3×3, through Γ, with our own optimiser. PBEsol first relaxed 6 starts with no symmetry in a cell of 96 atoms: the dopant on its site, with its neighbours moved out or in, with a bond broken in either of two ways, and shaken. r²SCAN then relaxed the lowest few there, each with the symmetry that it nearly had, and the best once more with no symmetry and a bond stretched. That search was repeated in a cell of 48 atoms, where free electrons cost more, and its best form, if new, was tried too. The lowest, and up to five others that might be lower at this concentration, were then relaxed in this cell. A form with less symmetry is taken only if it's lower by about 0.03 eV. In r²SCAN, a dopant whose valence differs from the replaced atom's began with a moment, and unless one is given lost it, or was lower without it. A hybrid's own relaxation, which wasn't run, might trap a carrier that this leaves free.", "known_error": "The search can miss a lower form for a dopant with two or more spare electrons. ", "site": "Ti site, beside 6 O", "point_group": "-42m", "keeps_the_site's_symmetry": true, "dopant's_move_ang": 0.0, "bonds_ang": ["O 1.900", "O 1.900", "O 1.900", "O 1.900", "O 1.954", "O 1.954"], "the_replaced_atom's_bonds_ang": ["O 1.932", "O 1.932", "O 1.932", "O 1.932", "O 1.988", "O 1.988"], "atoms_near_the_dopant_ang": ["W 0.000 0.000 0.000", "O 0.000 -1.860 -0.386", "O 1.860 0.000 0.386", "O -1.860 0.000 0.386", "O 0.000 1.860 -0.386", "O 0.000 0.000 -1.954", "O 0.000 0.000 1.954", "Ti -1.948 0.000 2.477", "Ti 0.000 -1.948 -2.477", "Ti 1.948 0.000 2.477", "Ti 0.000 1.948 -2.477", "Ti 0.000 -3.827 0.018", "Ti -3.827 0.000 -0.018", "Ti 0.000 3.827 0.018", "Ti 3.827 0.000 -0.018", "O 1.871 -1.887 2.806", "O -1.872 1.887 2.806", "O -1.887 -1.872 -2.806", "O -1.872 -1.887 2.806", "O 1.887 1.872 -2.806", "O 1.871 1.887 2.806", "O 1.887 -1.872 -2.806", "O -1.887 1.872 -2.806"]}, "lattice_strain": {"method": "r²SCAN in VASP 6.6.1 (our patched build): the doped cell's stress, less the undoped cell's and corrected for the plane waves' cutoff and the forces left on its atoms, over the host's stiffness. This is the strain that would free the cell, to first order, averaged over the dopant's orientations. It includes the free carriers' own effect. The bands below are at the undoped lattice, and the gap's further change is the undoped host's under this strain, in r²SCAN.", "known_error": "Against measured lattices, for 17 dopants in Si, Ge, diamond, GaAs, GaSb and two oxides, the median error in the strain over the dopants' density was 0.25 Å³, or 9%, with every sign right, which passed our check. In those oxides, Nb's in SrTiO₃ was 1% too large, and Sn's in In₂O₃ 37% too small. It has no layered host.", "mean_linear_strain_percent": 0.053, "by_axis_percent": {"across c": 0.191, "along c": -0.222}, "linear_strain_over_the_dopants'_density_ang3": 1.17, "gap's_further_change_eV": -0.019}, "bands": {"method": "Each method is a self-consistent run in VASP 6.6.1 (our patched build) on the structure above, with a Gaussian smearing of 0.08 eV and no spin–orbit coupling. Our own script unfolds its orbitals by projecting them on the host's Bloch states. A doped cell's band edge is where most of the weight of the host's edge state has gone, so the dopant's own states may lie in the gap beyond it. Where the dopant splits degenerate states, an edge or valley is the mean of those that fold onto one k-point of the cell. Changes are from the same cell with no dopant, and an edge's own shift is against the mean potential at the cores of the host's atoms beyond the dopant's neighbours. A share on an atom is that of the weight within all the atoms' spheres. Carriers count as free where over half of their orbital (or 35%, if that gives a whole number of them) lies on the host's few states nearest the edge, or nearly all on its nearest dozen, and the edge itself holds some. Two filled orbitals that share one such state evenly count as one. The plane waves reach 430 eV, with the PAW files O_GW, Ti_sv and W_sv. The undoped host's Fermi surface for that many carriers comes from fine k-meshes of its primitive cell, in the same method, at 0 K, and gives the rigid bands' values. The unfolded band's shift and slope at 4 pairs of k-points then give the values with the dopant, and those with the same carriers in a uniform background in its place. Those points lie away from the array's Bragg planes, on HSE06's surface for the nearest of 0.5, 1, 2 or 3 carriers in the cell. An ordered array also slows an orbital just by mixing in the host's states that it folds nearby, as a random alloy wouldn't. So the slope is divided by that which the same mixture of up to 14 of the nearest would have in the rigid bands. The Fermi level and the edges keep the array's repulsion between those states, except among nearly level ones, whose mean is taken. The optical mass is ne²/ε₀ωp², with ωp unscreened, so a measured plasma edge lies lower by about √ε∞. It has no enhancement by phonons. None of these functionals has the carriers' dynamical screening, which narrows a real doped crystal's gap, and only the hybrid has part of their exchange. The array folds host states near the conduction edge onto each other, and the dopant's self-consistent potential mixes them. The scattering potential is the root-mean-square matrix element between those that first become nearly level, about 0.12 eV from the edge and 0.66 Å⁻¹ apart, times the cell's volume. Where a second band is nearly level at the same wavevector, the mean includes the element with it too, which may be zero by symmetry. In the Born approximation the rate of scattering between them goes as its square. It isn't a mobility, and says nothing of scattering between other states. It's left out where the dopant mixes them strongly with further levels. Levels are from the doped cell's valence edge, and their ranges are over the k-points that were run. The dopant's own are the states with over a quarter of their weight on it, within the energies that were looked at.", "known_error": "The masses missed our check against measured plasma energies: for 10 pairs of host and dopant, HSE06's median error was 32%, and the meta-GGAs' 19 to 34%. In HSE06, Mo in In₂O₃ got no mass, and counts as a miss. P in Ge was within 1%, Sn in In₂O₃ about 10% too light, C in GaAs 45% too heavy, and Nb in SrTiO₃ 65% too light. Two labs' masses for Al in ZnO themselves differ by a factor of 1.8. The rise of the absorption edge, or of the Fermi level over the valence edge, missed our check: for 10 donors in oxides and GaN, HSE06's was always above the measured one, by a median of 0.24 eV, or 82%, and the meta-GGAs' by 0.23 to 0.29 eV. It had the right order in 39 of the 41 pairs of one lab's samples that differ by over 0.05 eV. The gap's narrowing by carriers missed our check: for Si in β-Ga₂O₃ and Zn in GaAs, HSE06 gave only about 12% of that inferred from measurements, and the meta-GGAs about 5%. In our tests on F in ZnO and Al in Si, a cutoff of 620 eV with finer grids moved the meta-GGAs' change of gap, Fermi level and mass by at most 1%. For Al in 54 atoms of Si, a finer k-mesh moved HSE06's by 3%, 1% and under 1%. The array's shape matters. For 147 dopants in two shapes of cell, scaled to one concentration, r²SCAN's change of gap differed by a median of 0.012 eV (28% of it), and for one in ten by over 0.04 eV, or more than its own size. Between two shapes of cell, for 120 donors and acceptors in r²SCAN, the dopant's effect on the Fermi level differed by a median of 0.006 eV (2% of its depth), and for one in ten by over 0.04 eV (9%). Its effect on the mass differed by under 4% of the mass for nine in ten.", "r²SCAN, a meta-GGA": {"k_mesh": "3×3×3, through Γ", "spin": "It was run without spin.", "outcome": "Each dopant gives 2 free electrons to the host's conduction band, or 9.1×10²⁰ cm⁻³.", "undoped_gap_eV": 2.548, "gap_change_eV": 0.04, "conduction_edge": {"shift_eV": -0.004, "weight_kept_percent": 97, "on_the_dopant_percent": 3.1}, "valence_edge": {"shift_eV": -0.045, "weight_kept_percent": 99, "on_the_dopant_percent": 0.0}, "free_electrons": {"with_the_dopant": {"fermi_level_above_the_conduction_edge_eV": 0.307, "fermi_level_above_the_valence_edge_eV": 2.896, "optical_mass_in_electron_masses": 0.889, "unscreened_plasma_energy_eV": 1.19}, "undoped_in_a_uniform_background": {"gap_change_eV": 0.042, "fermi_level_above_the_conduction_edge_eV": 0.317, "optical_mass_in_electron_masses": 0.878, "unscreened_plasma_energy_eV": 1.2}, "undoped_with_rigid_bands": {"fermi_level_above_the_conduction_edge_eV": 0.317, "optical_mass_in_electron_masses": 0.876, "optical_mass_by_axis": {"across c": 0.613, "along c": 6.1}, "unscreened_plasma_energy_eV": 1.2, "states_at_the_fermi_level_per_eV_cm3": 5.3e+21}, "rigid_bands'_change_with_spin_orbit_coupling": {"fermi_level's_depth_eV": 0.0, "optical_mass_percent": 0}}, "band_at_the_fermi_surface": {"slope_over_the_undoped_band's": 0.99, "at_each_pair_of_k_points": [0.96, 0.97, 1.0, 1.0], "with_only_the_seven_nearest_put_down_to_the_array": 0.97, "with_the_array's_own_slowing": 0.93, "weight_kept_percent": 89, "on_the_dopant_percent": 5.2, "mostly_in_its_shell": "d", "on_the_replaced_atom_when_undoped_percent": 1.5}, "scattering_potential_for_electrons_eV_ang3": 42.0}, "TASK, a meta-GGA made for band gaps": {"k_mesh": "3×3×3, through Γ", "spin": "It was run without spin.", "outcome": "Each dopant gives 2 free electrons to the host's conduction band, or 9.1×10²⁰ cm⁻³.", "undoped_gap_eV": 2.993, "gap_change_eV": 0.053, "conduction_edge": {"shift_eV": 0.006, "weight_kept_percent": 97, "on_the_dopant_percent": 3.4}, "valence_edge": {"shift_eV": -0.047, "weight_kept_percent": 99, "on_the_dopant_percent": 0.0}, "free_electrons": {"with_the_dopant": {"fermi_level_above_the_conduction_edge_eV": 0.293, "fermi_level_above_the_valence_edge_eV": 3.338, "optical_mass_in_electron_masses": 0.923, "unscreened_plasma_energy_eV": 1.17}, "undoped_in_a_uniform_background": {"gap_change_eV": 0.051, "fermi_level_above_the_conduction_edge_eV": 0.303, "optical_mass_in_electron_masses": 0.909, "unscreened_plasma_energy_eV": 1.18}, "undoped_with_rigid_bands": {"fermi_level_above_the_conduction_edge_eV": 0.302, "optical_mass_in_electron_masses": 0.909, "optical_mass_by_axis": {"across c": 0.637, "along c": 6.23}, "unscreened_plasma_energy_eV": 1.18, "states_at_the_fermi_level_per_eV_cm3": 5.5e+21}}, "band_at_the_fermi_surface": {"slope_over_the_undoped_band's": 0.99, "at_each_pair_of_k_points": [0.96, 0.97, 1.0, 1.0], "with_only_the_seven_nearest_put_down_to_the_array": 0.97, "with_the_array's_own_slowing": 0.93, "weight_kept_percent": 88, "on_the_dopant_percent": 5.7, "mostly_in_its_shell": "d", "on_the_replaced_atom_when_undoped_percent": 1.5}, "scattering_potential_for_electrons_eV_ang3": 42.0, "dopant's_own_levels": [{"shell": "d", "lies": "in the conduction band", "mean_eV": 3.73, "range_eV": [3.69, 3.76], "filled_percent": 0, "on_the_dopant_percent": 29}], "energies_looked_at_eV": [-1.2, 4.2]}, "LAK, a meta-GGA made for gaps and bonding": {"k_mesh": "3×3×3, through Γ", "spin": "It was run without spin.", "outcome": "Each dopant gives 2 free electrons to the host's conduction band, or 9.1×10²⁰ cm⁻³.", "undoped_gap_eV": 2.74, "gap_change_eV": 0.039, "conduction_edge": {"shift_eV": -0.006, "weight_kept_percent": 97, "on_the_dopant_percent": 3.3}, "valence_edge": {"shift_eV": -0.045, "weight_kept_percent": 99, "on_the_dopant_percent": 0.0}, "free_electrons": {"with_the_dopant": {"fermi_level_above_the_conduction_edge_eV": 0.297, "fermi_level_above_the_valence_edge_eV": 3.076, "optical_mass_in_electron_masses": 0.918, "unscreened_plasma_energy_eV": 1.17}, "undoped_in_a_uniform_background": {"gap_change_eV": 0.042, "fermi_level_above_the_conduction_edge_eV": 0.308, "optical_mass_in_electron_masses": 0.905, "unscreened_plasma_energy_eV": 1.18}, "undoped_with_rigid_bands": {"fermi_level_above_the_conduction_edge_eV": 0.308, "optical_mass_in_electron_masses": 0.903, "optical_mass_by_axis": {"across c": 0.634, "along c": 6.05}, "unscreened_plasma_energy_eV": 1.18, "states_at_the_fermi_level_per_eV_cm3": 5.4e+21}}, "band_at_the_fermi_surface": {"slope_over_the_undoped_band's": 0.98, "at_each_pair_of_k_points": [0.95, 0.97, 1.0, 1.0], "with_only_the_seven_nearest_put_down_to_the_array": 0.97, "with_the_array's_own_slowing": 0.92, "weight_kept_percent": 87, "on_the_dopant_percent": 5.7, "mostly_in_its_shell": "d", "on_the_replaced_atom_when_undoped_percent": 1.5}, "scattering_potential_for_electrons_eV_ang3": 43.0, "dopant's_own_levels": [{"shell": "d", "lies": "in the conduction band", "mean_eV": 3.46, "range_eV": [3.42, 3.5], "filled_percent": 0, "on_the_dopant_percent": 28}], "energies_looked_at_eV": [-1.2, 3.9]}, "no_result": {"HSE06": "It wasn't run in this cell."}, "agreement": "The methods agree on the number of free carriers. At the undoped lattice the gap widens in r²SCAN, TASK and LAK. Against the rigid bands', the optical mass changes by no more than 8% in r²SCAN, TASK and LAK."}, "run_times": ["PBEsol relaxation of a doped cell in VASP, 6 runs (96 atoms): 788 to 2,778 s each on 16 vCPUs (AMD EPYC, Intel Xeon).", "r²SCAN relaxation of a doped cell in VASP, 11 runs (48 to 192 atoms): 921 to 12,529 s each on 32 vCPUs (AMD EPYC, Intel Xeon).", "PBEsol relaxation of a doped cell in VASP, 6 runs (48 atoms): 271 to 1,015 s each on 8 vCPUs (AMD EPYC).", "r²SCAN bands of the doped cell in VASP (192 atoms): 5,957 s on 32 vCPUs (AMD EPYC).", "r²SCAN bands of the undoped cell in VASP (192 atoms): 5,121 s on 32 vCPUs (AMD EPYC).", "r²SCAN bands of the undoped cell with carriers in a uniform background in VASP (192 atoms): 5,793 s on 32 vCPUs (AMD EPYC).", "TASK bands of the doped cell in VASP (192 atoms): 8,204 s on 32 vCPUs (AMD EPYC).", "TASK bands of the undoped cell in VASP (192 atoms): 7,191 s on 32 vCPUs (Intel Xeon).", "TASK bands of the undoped cell with carriers in a uniform background in VASP (192 atoms): 13,563 s on 32 vCPUs (AMD EPYC).", "LAK bands of the doped cell in VASP (192 atoms): 6,701 s on 32 vCPUs (AMD EPYC).", "LAK bands of the undoped cell in VASP (192 atoms): 5,840 s on 32 vCPUs (AMD EPYC).", "LAK bands of the undoped cell with carriers in a uniform background in VASP (192 atoms): 5,183 s on 32 vCPUs (AMD EPYC).", "r²SCAN stress of the doped cell in VASP (192 atoms): 6,939 s on 32 vCPUs (Intel Xeon).", "r²SCAN stress of the undoped cell in VASP (192 atoms): 6,892 s on 32 vCPUs (AMD EPYC)."]}